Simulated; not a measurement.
{"formula": "Cs2Yb2AsP", "space_group": "P4mm", "property": "electric field gradients and quadrupole couplings", "method": {"name": "r²SCAN+rVV10", "program": "dft", "known_error": "In our tests on 74 crystals, 83 quadrupole couplings of various elements lay typically 10% from the measured ones, and within 25% four times in five, though small ones can be far off."}, "notes": ["The gradients are for atoms at rest. Vzz is the tensor's principal value of largest size. A coupling is the size of eQVzz/h, for the isotope's tabulated quadrupole moment Q (Stone, IAEA, INDC(NDS)-0833, 2021). A site's number counts its element's sites in the structure's order.", "Spin–orbit coupling is left out, which can move the gradients at and beside Yb. In our tests it moved some heavy elements' by next to nothing, and Bi's in Bi₂Se₃ by over half.", "The remaining notes are on the crystal's structure and ground state.", "r²SCAN binds trivalent Yb too weakly, by about 0.6 eV for each Yb atom beyond its usual error, and divalent YbCl₂ by 0.4, in our tests against measurement."], "caution": "Some of these results are doubtful; see the notes after them.", "structure": {"cell": {"a": 5.021, "c": 8.169}, "sites": [["Cs", "1a", 0, 0, 0], ["Cs", "1b", 0.5, 0.5, 0.2469], ["Yb", "2c", 0.5, 0, 0.6299], ["As", "1a", 0, 0, 0.4479], ["P", "1b", 0.5, 0.5, 0.7938]], "relaxed_in": "r²SCAN+rVV10", "starting_structure": "a calculated one from the Open Quantum Materials Database"}, "values": {"sites": {"Cs1": {"Vzz_1e21_V_per_m2": -3.07, "asymmetry": 0.0, "isotope": "133Cs", "quadrupole_coupling_size_MHz": 0.254, "highest_NQR_line_MHz": 0.055}, "Cs2": {"Vzz_1e21_V_per_m2": -2.71, "asymmetry": 0.0, "isotope": "133Cs", "quadrupole_coupling_size_MHz": 0.225, "highest_NQR_line_MHz": 0.048}, "Yb": {"Vzz_1e21_V_per_m2": null}, "As": {"Vzz_1e21_V_per_m2": 3.53, "asymmetry": 0.0, "Vzz_axis": "along c", "isotope": "75As", "quadrupole_coupling_size_MHz": 26.6, "highest_NQR_line_MHz": 13.3}, "P": {"Vzz_1e21_V_per_m2": 1.46, "asymmetry": 0.0}}}, "ground_state": {"method": "r²SCAN+rVV10", "program": "dft", "energy_above_hull_meV_per_atom": 42, "magnetic_order": "none"}, "notes_on_the_results": {"notes": ["In 10²¹ V/m², Vzz comes out as +13.6 (asymmetry 0.46) at Yb. That isn't given as a value, since the f shell may be partly filled, and this calculation can't be relied on for which of its orbitals are filled.", "By Löwdin's projections, As's p orbital along the axis of Vzz holds 1.28 electrons, and the two across it 1.34 each on average. These counts move charge from anions to cations, so they compare only between sites with like neighbours, and to about 0.03 electron. In our tests an imbalance of under 0.2 electron followed the gradient poorly.", "At Cs1, Cs2 and P, a coarser mesh of k-points may change the gradient by up to a quarter, or by 0.04 × 10²¹ V/m² where it is small.", "The remaining notes are on the crystal's structure and ground state.", "r²SCAN puts ytterbium's filled 4f states too high, which often closes a gap. In that functional the crystal's electrons nearly fill whole bands, so the real one may well be a semiconductor.", "Spin–orbit coupling takes the ground state's density of states at the Fermi level from 0.35 to 0.00 per eV per atom."]}, "run_times": {"this_property": ["r²SCAN+rVV10 single point with electric field gradients (6 atoms, 1,792 k-points): 17 s on 16 vCPUs (AMD EPYC).", "r²SCAN+rVV10 single point with electric field gradients (6 atoms, 968 k-points): 1.7 min on 4 vCPUs (Intel Xeon).", "r²SCAN+rVV10 single point (6 atoms, 400 k-points): 47 s on 4 vCPUs (Intel Xeon).", "Together these used 14 vCPU-minutes."]}}